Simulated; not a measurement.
{"formula": "Ti3Se2S4", "space_group": "P3m1", "property": "relaxed structure and formation energy", "method": {"name": "r²SCAN+rVV10", "program": "dft", "known_error": "On layered crystals in our tests, it missed measured formation enthalpies by 0.08 eV per atom and volumes by 1.9% on average. Its competing phases and elements may have used any of our builds. Put on one zero, their energies agreed within 0.13 meV per atom in nine of ten, but about one magnetic run in fifty ended in another state."}, "notes": ["A learned potential took the relaxation's first steps, and DFT finished it. No distortion of lower symmetry was looked for, except any that an order of spins or orbitals brings, so the crystal may be unstable against one.", "The hull is built from a list of measured and predicted phases of these elements, in the same method. Most of those were relaxed by a learned potential and then loosely by DFT, which in a few left the potential's cell as it was.", "In our tests the cohesive energies of 22 transition metals missed by 0.4 eV per atom on average, and a compound carries its elements' errors in proportion.", "The states at the Fermi level are averaged over about 0.1 eV.", "A label such as Ti1 counts that element's sites, in the structure's order.", "The formation energy is relative to ω-Ti (lower in r²SCAN+rVV10 than its usual form), trigonal Se and orthorhombic S₈.", "Our list of phases has no other structure of this formula, so none was compared."], "structure": {"cell": {"a": 3.452, "c": 17.617}, "sites": [["Ti", "1a", 0, 0, 0], ["Ti", "1a", 0, 0, 0.3212], ["Ti", "1a", 0, 0, 0.6595], ["Se", "1b", "1/3", "2/3", 0.412], ["Se", "1b", "1/3", "2/3", 0.7502], ["S", "1b", "1/3", "2/3", 0.079], ["S", "1c", "2/3", "1/3", 0.2451], ["S", "1c", "2/3", "1/3", 0.5831], ["S", "1c", "2/3", "1/3", 0.9211]], "relaxed_in": "r²SCAN+rVV10", "before_relaxation": {"source": "a calculated one from the Materials Project", "space_group": "P3m1", "cell": {"a": 3.465, "c": 18.281}, "sites": [["Ti", "1a", 0, 0, 0], ["Ti", "1a", 0, 0, 0.3251], ["Ti", "1a", 0, 0, 0.6611], ["Se", "1b", "1/3", "2/3", 0.4128], ["Se", "1b", "1/3", "2/3", 0.7485], ["S", "1b", "1/3", "2/3", 0.076], ["S", "1c", "2/3", "1/3", 0.2518], ["S", "1c", "2/3", "1/3", 0.5876], ["S", "1c", "2/3", "1/3", 0.9241]]}}, "values": {"formation_energy_eV_per_atom": -1.446, "energy_above_hull_meV_per_atom": 2, "cohesive_energy_eV_per_atom": 5.05, "band_gap_eV": 0.0, "states_at_fermi_level_per_eV_per_atom": 0.12, "unenhanced_sommerfeld_coefficient_mJ_per_K2_per_mol_of_atoms": 0.27, "density_g_per_cm3": 3.92, "volume_Å3_per_atom": 20.21, "magnetic_order": "none", "dimensions_of_bonding": 2, "is_polar": true, "nearest_neighbours_Å": {"Ti–S": 2.4, "Ti–Se": 2.55}, "neighbours": {"Ti1": "6 S at 2.43 Å [TiS₆ octahedron]", "Ti2 and Ti3": "3 S at 2.40 Å and 3 Se at 2.55 to 2.56 Å [TiS₃Se₃ octahedron, angles 85 to 92°]", "Se1 and Se2": "3 Ti at 2.55 to 2.56 Å", "S1 and S4": "3 Ti at 2.43 Å", "S2 and S3": "3 Ti at 2.40 Å"}, "shortest_distances_of_other_pairs_Å": {"Ti–Ti": 3.45}, "lowest_mixture_of_other_formulas": [{"formula": "TiSeS", "space_group": "P3m1", "share_of_atoms": 0.667, "formation_energy_eV_per_atom": -1.413, "structure_is_from": "the Materials Project"}, {"formula": "TiS2", "space_group": "P-3m1", "share_of_atoms": 0.333, "formation_energy_eV_per_atom": -1.515, "structure_is_from": "the Materials Project"}], "energy_above_that_mixture_meV_per_atom": 2}, "notes_on_the_results": {"notes": ["Through its 6 S, Ti1 shares edges with 6 Ti. Through their 3 Se and 3 S, Ti2 and Ti3 each share edges with 6 Ti.", "The strongest bonds, judged by their lengths, form layers, and the shortest contact between those is S–S at 3.54 Å.", "No lower state came from starting with parallel spins.", "It has no gap, as the valence and conduction bands overlap, by at least 0.27 eV."]}, "run_times": {"relaxation_and_ground_state": ["The learned potential PET-MAD, first guess at the structure, which DFT may not use (9 atoms): 13 s on 4 vCPUs (Intel Xeon).", "r²SCAN+rVV10 single point, 4 runs (9 atoms): from 12 s (200 k-points, light settings) to 20 s (200 k-points, spin-polarised, light settings) on 4 vCPUs (AMD EPYC), summing to 71 s.", "r²SCAN+rVV10 relaxation, 2 runs (9 atoms): 16 s (242 k-points, 7 steps) and 16 s (576 k-points, 4 steps) on 16 vCPUs (AMD EPYC).", "r²SCAN+rVV10 single point with band energies, 2 runs (9 atoms, 288 k-points): 14 s (bands at 168 k-points) and 26 s (bands at 437 k-points) on 16 vCPUs (AMD EPYC).", "r²SCAN+rVV10 single point with band energies (9 atoms, 288 k-points, bands at 19 k-points): 18 s on 4 vCPUs (AMD EPYC).", "Together these used 26 vCPU-minutes."]}}